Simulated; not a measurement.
{"title": "On LiF(100), one Li atom takes 2 THF", "sort": "ligand addition", "process": "A model of a step in thermal atomic layer etching. Materials and reagents are varied systematically, so this pair needn't be a known or workable etch.", "surface": "LiF(100). The reacting atom is one of the top Li atoms, chosen for its low coordination. It starts with 5 F as neighbours, of which no F is terminal.", "notation": "Each energy is that of its equation's right side less the left, so it's negative where energy is released. What isn't in square brackets is a gas. THF is tetrahydrofuran.", "series": [{"series": "On fluorides and fluorinated surfaces, a metal atom takes 2 THF", "what_changes": "the surface", "here": "LiF(100)"}, {"series": "On LiF(100), one Li atom takes 2 of a neutral base", "what_changes": "the ligand", "here": "THF"}, {"series": "On LiF(100), one Li atom takes one THF after another", "what_changes": "their number", "here": 2}], "method": {"slab": "The slab was cut from the crystal, at r²SCAN+rVV10's lattice, as a stoichiometric and nonpolar one whose ending the learned potential PET-MAD chose. Both its sides were relaxed in r²SCAN+rVV10 before its lowest atoms were held. For this record DFT relaxed all but the 60 held atoms of the slab's 150 (Li₇₅F₇₅), in a periodic cell of 11.58 by 11.58 Å at 118° (1.18 nm²) that is 27.5 Å high.", "dft": "Plane-wave PAW DFT in our DFT code, with a cutoff of 570 eV (around which the plane waves fade out), the Γ point alone, Gaussian smearing of 0.02 eV and a dipole correction. Each gas is one molecule in a box, at the same cutoff. Structures were converged on r²SCAN+rVV10's own forces, to 0.03 eV/Å unless a doubt says otherwise, by our optimiser, in which a learned potential only chooses the next point. Each energy is then a single point with a search for lower electronic states, magnetic ones included. The values in HSE06-D3(BJ), rev-vdW-DF2, RPBE and ωB97M-V are such single points on r²SCAN+rVV10's structures, and not those methods' own minima or saddles. RPBE has no dispersion term, so can put a state that dispersion binds, as it does a large adsorbed molecule, far too high.", "search": "Each changed surface was searched with the potential PET-MAD-S 1.6, learned from r²SCAN without spin, with D3(BJ) added, in 144 to 480 relaxations from random starts, short hot dynamics, ligands placed anew and hops of anions. Only forms in which every ligand is whole and bonded to the reacting atom, and no other metal atom has moved by over 1.6 Å, were counted. Those counts include a deeper search, from new starts and with more moves of anions, for the surface without its Li atom and 1 F. The vacancy was also searched without the limit on moves, which gained 0.1 eV at most. Molecules' shapes and spins were searched with the learned potential OrbMol-v2. DFT relaxed the lowest one or few of each, and its own lowest is given. A lower form may exist.", "crystal": "The bulk crystal is LiF in the space group Fm-3m, relaxed in r²SCAN+rVV10, with a 9×9×9 mesh of k-points."}, "known_errors": ["This sort of step hasn't been checked against measurements on surfaces.", "A search with twice the effort and another seed led DFT to a form of one of the changed surfaces over 0.1 eV lower in 11 of 46 repeated cases (by up to 1.33 eV). Those repeats were made without any deeper search. On halides, slabs with 1.5 to 2.1 times the atoms changed 12 cases' energies by 0.076 eV on average (2.1% of their mean size), and by at most 0.22. VASP, on the same structures and where it found the same total moments, changed 26 cases' energies by 0.035 eV on average (1.3% of their mean size), and by at most 0.18. A finer k-mesh changed 24 cases' energies by 0.007 eV on average (0.2% of their mean size), and by at most 0.08.", "With two or more ligands on the atom, one search alone can miss a far lower form. ", "Molecules and crystals passed our check of the changes between like cases, against measured or tabulated enthalpies, which include the vibrations that these energies lack. r²SCAN+rVV10's mean errors, with their shares of the enthalpies' mean size, were 0.17 eV (5%) for 19 sublimations of halides, 0.10 eV (9%) for 13 gaseous dimers and adducts, 0.31 eV (33%) for 9 gas reactions that each exchange two to four F for Cl (half of it from InF₃ alone) and 0.33 eV (35%) for 4 reactions that form gaseous acetylacetonates. In the first two groups its values mostly lie above the enthalpies. On r²SCAN+rVV10's structures the four shares were 4, 8, 50 and 52% in HSE06-D3(BJ); 11, 10, 39 and 46% in rev-vdW-DF2; 43, 42, 41 and 53% in RPBE; 4, 5, 35 and 24% in ωB97M-V.", "Energies are electronic ones, extrapolated to no smearing, with no zero-point, thermal or entropy terms and no spin–orbit coupling. They hold for this slab and coverage, and the slab's size wasn't varied for this case.", "These are differences between minima. No barrier was calculated, nor any decomposition of the ligands, and each gas is the one written molecule, though some would condense or form larger ones."], "values": [{"quantity": "energy for the atom to leave as its plain halide", "definition": "[the starting surface] → [the surface without its Li atom and 1 F] + LiF", "eV": {"r²SCAN+rVV10": 4.18, "HSE06-D3(BJ)": 4.22, "rev-vdW-DF2": 3.79, "RPBE": 3.25, "ωB97M-V": 4.07}, "agreement": "The 4 methods with dispersion agree on the sign, and span 0.43 eV, or 10% of r²SCAN+rVV10's value. RPBE, without dispersion, has the same sign as r²SCAN+rVV10."}, {"quantity": "energy of the whole removal from this site", "definition": "[the starting surface] + 2 THF → [the surface without its Li atom and 1 F] + LiF(THF)₂", "eV": {"r²SCAN+rVV10": 2.51, "HSE06-D3(BJ)": 2.6, "rev-vdW-DF2": 2.26, "RPBE": 2.15, "ωB97M-V": 2.43}, "agreement": "The 4 methods with dispersion agree on the sign, and span 0.34 eV, or 14% of r²SCAN+rVV10's value. RPBE, without dispersion, has the same sign as r²SCAN+rVV10."}, {"quantity": "energy of the whole removal from the bulk crystal", "definition": "[one Li atom's share of the bulk crystal] + 2 THF → LiF(THF)₂", "eV": {"r²SCAN+rVV10": 1.35, "HSE06-D3(BJ)": 1.49, "rev-vdW-DF2": 1.2, "RPBE": 1.23, "ωB97M-V": 1.29}, "agreement": "The 4 methods with dispersion agree on the sign, and span 0.29 eV, or 21% of r²SCAN+rVV10's value. RPBE, without dispersion, has the same sign as r²SCAN+rVV10."}], "notes": ["In 144 relaxations, from the site as it was prepared, the potential found no minimum for the Li atom with 2 THF on it, or for a state on the way to it. Most often a ligand was no longer bonded to the reacting atom. So the values that need it aren't given."], "states": {"about": "All of these are r²SCAN+rVV10's, unless a key names another method. An atom's number is its place in the cell, and a bonded neighbour is any atom within about 1.3 times the sum of the covalent radii. A slab's gap and edges are those of the whole thin slab at its k-points, surface states and underside included, so they aren't the material's own. Where a molecule has no bound empty level, its LUMO is a state of its box. The dipole is the whole cell's, and is positive where its positive end is on top. Numbers differ from state to state. Positions are those of the reacting atom, its ligands and their bonded neighbours, or of the atoms around a vacancy, with the vacuum along +z.", "each": [{"state": "the starting surface", "formula": "Li₇₅F₇₅", "bonded_neighbours_Å": {"Li52": "F110 1.95, F129 1.99, F124 1.99, F122 1.99, F123 1.99"}, "bonds_that_tie_it_to_the_surface_Å": {"Li52": [1.95, 1.99, 1.99, 1.99, 1.99]}, "bader_charges_e": {"Li52": 0.92}, "gap_eV": {"r²SCAN+rVV10": 7.77, "HSE06-D3(BJ)": 8.75}, "band_edges_from_the_vacuum_eV": {"r²SCAN+rVV10": {"highest_filled": -8.18, "lowest_empty": -0.41}, "HSE06-D3(BJ)": {"highest_filled": -9.27, "lowest_empty": -0.53}}, "dipole_e_Å": -0.02, "positions_Å": "Li52 5.80 5.79 13.93; F110 5.79 5.79 11.98; F122 6.81 7.50 13.99; F123 4.77 4.09 13.99; F124 7.50 4.77 13.99; F129 4.09 6.81 13.99"}, {"state": "the surface with 1 THF on its Li atom", "formula": "Li₇₅C₄H₈OF₇₅", "other_starts_relaxed_by_dft_lie_higher_by_eV": [0.05], "bonded_neighbours_Å": {"Li52": "F129 2.01, F123 2.02, F122 2.02, F124 2.04, F110 2.20, O151 2.09"}, "bonds_that_tie_it_to_the_surface_Å": {"Li52": [2.01, 2.02, 2.02, 2.04, 2.2]}, "ligands'_bonds_to_metal_atoms_Å": ["THF: O151–Li52 2.09"], "rise_from_its_starting_place_Å": 0.25, "bader_charges_e": {"Li52": 0.92, "O151": -1.11, "sum over the ligands": -0.01}, "gap_eV": {"r²SCAN+rVV10": 6.05, "HSE06-D3(BJ)": 6.71}, "dipole_e_Å": 0.26}, {"state": "THF", "formula": "C₄H₈O", "bader_charges_e": {"O1": -1.09}}, {"state": "the surface without its Li atom and 1 F", "formula": "Li₇₄F₇₄", "other_starts_relaxed_by_dft_lie_higher_by_eV": [0.29, 0.37], "bonded_neighbours_Å": {"F109": "Li59 1.89, Li22 1.92, Li50 1.93, Li53 1.93, Li51 1.97", "F123": "Li46 1.85, Li73 1.90, Li52 1.90, Li51 1.93", "F121": "Li57 1.85, Li74 1.89, Li73 1.93, Li50 1.95", "F122": "Li61 1.85, Li55 1.89, Li52 1.93, Li53 1.96", "Li59": "F92 1.85, F109 1.89, F112 1.97, F111 1.97, F113 2.01", "Li57": "F130 1.83, F121 1.85, F111 1.93, F126 1.95", "Li61": "F129 1.83, F122 1.85, F112 1.93, F127 1.94", "Li60": "F132 1.81, F127 1.90, F126 1.90, F113 1.91"}, "gap_eV": {"r²SCAN+rVV10": 7.39, "HSE06-D3(BJ)": 8.46}, "dipole_e_Å": -0.04, "positions_Å": "Li57 5.30 8.70 13.92; Li59 4.14 6.78 11.80; Li60 2.19 7.95 13.91; Li61 3.00 4.86 13.92; F109 5.76 5.81 11.91; F121 6.83 7.66 14.01; F122 4.63 3.99 14.01; F123 7.63 4.69 14.00"}, {"state": "LiF(THF)₂", "formula": "LiC₈H₁₆O₂F", "other_starts_relaxed_by_dft_lie_higher_by_eV": [0.07], "bonded_neighbours_Å": {"Li1": "F2 1.65, O16 1.92, O3 1.95"}, "bader_charges_e": {"Li1": 0.9, "F2": -0.9, "O3": -1.12, "O16": -1.14}, "homo_lumo_gap_eV": {"r²SCAN+rVV10": 5.42, "HSE06-D3(BJ)": 6.17}, "positions_Å": "Li1 7.53 9.56 8.29; F2 6.91 9.70 6.76; O3 8.26 11.24 8.95; C4 9.51 11.55 8.31; C5 9.12 11.94 6.89; C6 7.76 12.65 7.08; C7 7.34 12.27 8.51; H8 10.14 10.66 8.38; H9 10.00 12.37 8.85; H10 9.87 12.58 6.43; H11 8.97 11.05 6.29; H12 7.85 13.73 6.98; H13 7.05 12.26 6.36; H14 7.43 13.12 9.20; H15 6.34 11.85 8.57; O16 8.65 8.03 8.54; C17 9.88 7.82 9.25; C18 10.98 7.69 8.17; C19 10.20 7.72 6.84; C20 8.78 7.37 7.26; H21 10.02 8.67 9.92; H22 9.80 6.91 9.85; H23 11.71 8.49 8.23; H24 11.51 6.75 8.29; H25 10.60 7.03 6.10; H26 10.20 8.72 6.41; H27 8.66 6.29 7.41; H28 8.00 7.78 6.62"}, {"state": "LiF", "formula": "LiF", "bonded_neighbours_Å": {"Li1": "F2 1.57"}, "bader_charges_e": {"Li1": 0.93, "F2": -0.93}}]}, "run_times": ["r²SCAN+rVV10 relaxation in our DFT code, with the learned potential PET-MAD choosing the steps, 9 runs (148 to 163 atoms): 31 to 435 s each on 16 vCPUs (AMD EPYC, Intel Xeon).", "r²SCAN+rVV10 single point in our DFT code, with a search for lower electronic states, 9 runs (148 to 163 atoms): 37 to 105 s each on 16 vCPUs (AMD EPYC, Intel Xeon, Intel Xeon 6975P-C).", "search for low forms with the learned potential PET-MAD and D3(BJ), 6 runs (148 to 163 atoms): 1,527 to 4,570 s each on 16 vCPUs (AMD EPYC).", "search for low forms with the learned potential PET-MAD and D3(BJ) (150 atoms): 2,398 s on 32 vCPUs (AMD EPYC).", "rev-vdW-DF2 single point in our DFT code, with a search for lower electronic states, 4 runs (148 to 163 atoms): 28 to 68 s each on 16 vCPUs (AMD EPYC, Intel Xeon 6975P-C).", "RPBE single point in our DFT code, with a search for lower electronic states, 4 runs (148 to 163 atoms): 17 to 50 s each on 16 vCPUs (AMD EPYC, AMD EPYC 9755).", "HSE06-D3(BJ) single point in our DFT code, with a search for lower electronic states, 3 runs (148 to 150 atoms): 11 to 21 s each on one H200.", "ωB97M-V single point in our DFT code, with a search for lower electronic states, 3 runs (148 to 150 atoms): 18 to 25 s each on one H200.", "HSE06-D3(BJ) single point in our DFT code, with a search for lower electronic states (163 atoms): 16 s on one H100.", "ωB97M-V single point in our DFT code, with a search for lower electronic states (163 atoms): 24 s on one H100.", "search for a molecule's low forms with the learned potential OrbMol-v2, 3 runs (2 to 28 atoms): 13 to 140 s each on 8 vCPUs (AMD EPYC, Intel Xeon).", "r²SCAN+rVV10 relaxation of a molecule in our DFT code, with the learned potential OrbMol-v2 choosing the steps, 4 runs (2 to 28 atoms): 14 to 80 s each on 16 vCPUs (AMD EPYC, Intel Xeon).", "r²SCAN+rVV10 single point of a molecule in our DFT code, with a search for lower electronic states, 2 runs (2 to 13 atoms): 37 to 41 s each on 8 vCPUs (AMD EPYC).", "rev-vdW-DF2 single point of a molecule in our DFT code, with a search for lower electronic states, 2 runs (2 to 13 atoms): 20 to 26 s each on 8 vCPUs (AMD EPYC).", "RPBE single point of a molecule in our DFT code, with a search for lower electronic states, 2 runs (2 to 13 atoms): 9 to 13 s each on 8 vCPUs (AMD EPYC).", "HSE06-D3(BJ) single point of a molecule in our DFT code, with a search for lower electronic states, 2 runs (2 to 13 atoms): 18 to 38 s each on 8 vCPUs (AMD EPYC).", "a run of our DFT code that needed more memory (13 atoms): 41 s on 8 vCPUs (AMD EPYC).", "ωB97M-V single point of a molecule in our DFT code, with a search for lower electronic states (13 atoms): 18 s on one H200.", "r²SCAN+rVV10 single point of a molecule in our DFT code, with a search for lower electronic states, 2 runs (28 atoms): 86 to 145 s each on 16 vCPUs (AMD EPYC 9755, Intel Xeon Platinum 8259CL).", "rev-vdW-DF2 single point of a molecule in our DFT code, with a search for lower electronic states (28 atoms): 55 s on 16 vCPUs (Intel Xeon).", "RPBE single point of a molecule in our DFT code, with a search for lower electronic states (28 atoms): 22 s on 16 vCPUs (Intel Xeon 6975P-C).", "HSE06-D3(BJ) single point of a molecule in our DFT code, with a search for lower electronic states (28 atoms): 11 s on one H100.", "ωB97M-V single point of a molecule in our DFT code, with a search for lower electronic states (28 atoms): 22 s on one H100.", "ωB97M-V single point of a molecule in our DFT code, with a search for lower electronic states (2 atoms): 49 s on 8 vCPUs (AMD EPYC).", "r²SCAN+rVV10 single point of the bulk crystal in our DFT code, with a search for lower electronic states (2 atoms): 3 s on 16 vCPUs (AMD EPYC).", "rev-vdW-DF2 single point of the bulk crystal in our DFT code, with a search for lower electronic states (2 atoms): 4 s on 16 vCPUs (AMD EPYC).", "RPBE single point of the bulk crystal in our DFT code, with a search for lower electronic states (2 atoms): 3 s on 16 vCPUs (AMD EPYC).", "HSE06-D3(BJ) single point of the bulk crystal in our DFT code, with a search for lower electronic states (2 atoms): 16 s on 16 vCPUs (AMD EPYC).", "ωB97M-V single point of the bulk crystal in our DFT code, with a search for lower electronic states (2 atoms): 17 s on one H200."]}